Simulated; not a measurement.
{"formula": "Hf3TiO8", "space_group": "P-1", "property": "phonon spectrum", "method": {"name": "harmonic phonons by finite displacements in r²SCAN", "program": "The DFT code for the forces and phonopy 4.13 for the interpolation, with our own scripts for the force constants and sums", "known_error": "In our tests of r²SCAN on insulators without moments, the highest optical frequency at Γ, without any longitudinal shift, was typically 1.3% from the measured one (91 crystals) and the entropy at 298 K 1.2% (62), with nine in ten within about 6 and 4%, but one soft polar mode was 30% too low."}, "notes": ["The force constants are from frozen waves at 12 distinct wavevectors, on a superlattice that is at least 10 Å across.", "The LO–TO splitting is from Born charges and ε∞ found by perturbation theory with r²SCAN.", "The optical frequencies at Γ are without the shift of the longitudinal modes.", "The sums over the modes are given whether or not the crystal survives to each temperature, and leave out anharmonicity and thermal expansion.", "An instability between the calculated wavevectors could be missed, as could a weak one to a uniform strain.", "The Debye temperature is that of a Debye spectrum with the same mean frequency, and can lie far from the usual one, which rests on the sound waves.", "The dispersion's lines are in the reciprocal axes of the conventional cell, and run from Γ up to the wave that doubles the primitive cell. A point with * is interpolated, which is least sure for the lowest branches, and can make a real mode imaginary. At ζ = 0 the longitudinal modes have their shift for that direction.", "Wavevectors q are in the reciprocal axes of the conventional cell.", "The values leave out spin–orbit coupling.", "The remaining notes are on the crystal's structure and ground state.", "In a wide-gap oxide of Ti, V, Nb, Ta, Mo or W, the gap in r²SCAN is typically 0 to 15% below the measured edge of absorption, by our tests."], "structure": {"cell": {"a": 5.044, "b": 5.26, "c": 10.203, "alpha": 90.66, "beta": 90.83, "gamma": 99.17}, "sites": [["Hf", "2i", 0.2154, 0.2859, 0.4804], ["Hf", "2i", 0.2183, 0.2916, 0.9786], ["Hf", "2i", 0.2201, 0.794, 0.7704], ["Ti", "2i", 0.2484, 0.7938, 0.2731], ["O", "2i", 0.0391, 0.0346, 0.6243], ["O", "2i", 0.0505, 0.0217, 0.1219], ["O", "2i", 0.0613, 0.533, 0.6248], ["O", "2i", 0.0633, 0.5293, 0.1342], ["O", "2i", 0.4273, 0.6471, 0.407], ["O", "2i", 0.426, 0.6567, 0.9168], ["O", "2i", 0.4337, 0.137, 0.3383], ["O", "2i", 0.4449, 0.16, 0.8323]], "relaxed_in": "r²SCAN", "starting_structure": "an ordered model of a disordered alloy, made by putting other elements into a structure from the Materials Project or the Crystallography Open Database and relaxing it with the learned potential PET-OMat"}, "values": {"has_imaginary_modes": false, "highest_frequency_cm-1": 816, "optical_frequencies_at_gamma_cm-1": [76, 90, 99, 107, 115, 129, 130, 139, 146, 160, 163, 172, 176, 180, 190, 196, 202, 213, 222, 241, 245, 254, 274, 274, 281, 293, 296, 301, 311, 313, 330, 334, 338, 343, 350, 356, 361, 381, 390, 398, 404, 407, 424, 460, 484, 487, 496, 500, 509, 511, 513, 517, 531, 554, 557, 564, 577, 591, 596, 601, 642, 660, 669, 728, 735, 740, 761, 780, 784], "highest_longitudinal_frequency_at_gamma_cm-1": 815, "frequencies_at_zone_boundary_cm-1": {"q = (0, 0, 1/2)": [46, 48, 55, 60, 100, 105, 114, 119, 119, 129, 138, 146, 158, 162, 167, 169, 181, 183, 193, 198, 214, 222, 251, 254, 255, 271, 286, 288, 297, 300, 309, 313, 319, 325, 332, 339, 351, 352, 360, 371, 381, 390, 397, 402, 434, 435, 472, 479, 489, 499, 506, 506, 520, 528, 539, 549, 559, 561, 572, 590, 593, 599, 613, 647, 700, 720, 728, 745, 756, 770, 780, 784], "q = (1/2, 0, 0)": [66, 83, 89, 98, 100, 108, 109, 120, 131, 136, 138, 143, 149, 169, 170, 185, 192, 201, 209, 215, 216, 227, 227, 241, 263, 268, 279, 284, 286, 299, 303, 305, 325, 329, 343, 344, 352, 367, 370, 381, 387, 404, 411, 426, 428, 450, 453, 453, 472, 496, 498, 517, 520, 528, 541, 542, 554, 568, 569, 581, 585, 586, 600, 632, 647, 683, 728, 737, 743, 756, 791, 811], "q = (0, 1/2, 0)": [71, 76, 85, 104, 106, 111, 123, 135, 135, 138, 143, 155, 168, 172, 179, 182, 190, 199, 208, 216, 230, 238, 249, 253, 254, 262, 278, 281, 287, 293, 305, 306, 330, 334, 340, 352, 373, 388, 394, 394, 411, 414, 441, 449, 454, 456, 457, 472, 480, 485, 494, 498, 503, 510, 510, 515, 542, 566, 574, 578, 597, 621, 648, 651, 665, 665, 701, 714, 750, 752, 768, 776], "q = (0, 1/2, 1/2)": [71, 83, 89, 104, 109, 117, 124, 126, 134, 138, 141, 152, 168, 170, 184, 184, 197, 202, 206, 215, 220, 240, 246, 252, 261, 271, 279, 287, 288, 293, 298, 300, 327, 338, 359, 363, 369, 381, 384, 396, 403, 426, 427, 441, 455, 457, 470, 471, 473, 485, 496, 500, 502, 509, 510, 511, 542, 572, 583, 585, 592, 605, 623, 633, 679, 697, 701, 712, 748, 755, 769, 773], "q = (1/2, 0, 1/2)": [76, 76, 91, 99, 109, 111, 116, 126, 128, 132, 139, 142, 155, 163, 170, 172, 189, 201, 204, 206, 220, 223, 243, 248, 258, 270, 277, 290, 293, 294, 299, 310, 329, 334, 341, 345, 358, 361, 371, 372, 394, 406, 406, 422, 436, 436, 458, 463, 464, 480, 482, 515, 523, 538, 542, 547, 566, 570, 570, 576, 581, 592, 610, 614, 668, 687, 694, 725, 767, 775, 783, 799], "q = (1/2, 1/2, 0)": [87, 94, 106, 107, 111, 114, 115, 119, 125, 127, 139, 151, 157, 159, 183, 184, 198, 202, 213, 225, 228, 242, 247, 264, 268, 273, 280, 293, 306, 311, 313, 320, 335, 339, 349, 373, 378, 387, 392, 394, 406, 416, 440, 444, 453, 463, 466, 473, 479, 486, 493, 501, 516, 516, 530, 530, 535, 543, 551, 561, 571, 580, 598, 609, 668, 669, 715, 728, 742, 746, 785, 801], "q = (1/2, 1/2, 1/2)": [96, 100, 102, 107, 110, 113, 118, 123, 132, 132, 146, 149, 152, 160, 165, 182, 201, 204, 206, 217, 229, 244, 246, 257, 276, 283, 286, 300, 300, 307, 315, 327, 330, 331, 365, 367, 383, 383, 390, 395, 405, 422, 427, 437, 456, 457, 465, 469, 479, 480, 503, 506, 515, 518, 530, 531, 538, 540, 554, 560, 571, 589, 593, 600, 680, 689, 694, 696, 766, 771, 775, 788]}, "dispersion_cm-1": {"(ζ, 0, 0)": {"ζ = 0": [0, 0, 0, 76, 92, 99, 107, 115, 130, 134, 139, 146, 163, 163, 174, 176, 180, 190, 196, 202, 213, 224, 241, 246, 258, 274, 276, 287, 297, 300, 301, 313, 328, 330, 338, 341, 348, 356, 360, 381, 390, 398, 404, 407, 424, 446, 460, 484, 495, 496, 503, 509, 513, 517, 531, 552, 554, 564, 577, 588, 594, 601, 631, 642, 663, 669, 733, 735, 761, 779, 784, 810], "ζ = 1/4": [44, 57, 86, 94, 96, 101, 110, 122, 126, 133, 134, 146, 149, 160, 165, 176, 189, 195, 206, 212, 218, 231, 231, 248, 263, 267, 275, 284, 297, 300, 307, 314, 322, 334, 341, 344, 352, 364, 365, 379, 387, 397, 402, 407, 426, 448, 453, 469, 488, 497, 503, 511, 519, 530, 533, 547, 555, 566, 576, 579, 586, 599, 611, 635, 657, 679, 729, 736, 757, 764, 786, 811], "ζ = 1/2": [66, 83, 89, 98, 100, 108, 109, 120, 131, 136, 138, 143, 149, 169, 170, 185, 192, 201, 209, 215, 216, 227, 227, 241, 263, 268, 279, 284, 286, 299, 303, 305, 325, 329, 343, 344, 352, 367, 370, 381, 387, 404, 411, 426, 428, 450, 453, 453, 472, 496, 498, 517, 520, 528, 541, 542, 554, 568, 569, 581, 585, 586, 600, 632, 647, 683, 728, 737, 743, 756, 791, 811]}, "(0, ζ, 0)": {"ζ = 0": [0, 0, 0, 76, 91, 99, 107, 115, 130, 131, 139, 146, 161, 163, 173, 176, 180, 190, 196, 202, 213, 223, 241, 245, 255, 274, 275, 285, 297, 301, 305, 313, 318, 330, 338, 341, 349, 354, 356, 381, 381, 395, 404, 407, 417, 460, 470, 484, 495, 500, 507, 511, 513, 517, 530, 554, 557, 564, 577, 591, 595, 601, 642, 659, 669, 670, 730, 735, 741, 761, 779, 784], "ζ = 1/4*": [44, 48, 86, 93, 101, 108, 118, 120, 122, 134, 144, 151, 163, 165, 175, 178, 186, 190, 204, 214, 226, 231, 241, 251, 255, 273, 275, 285, 295, 300, 303, 315, 324, 332, 346, 354, 359, 362, 375, 390, 391, 399, 407, 423, 424, 461, 467, 477, 479, 497, 500, 507, 512, 521, 530, 542, 546, 558, 578, 585, 596, 609, 645, 658, 665, 669, 717, 725, 741, 759, 775, 778], "ζ = 1/2": [71, 76, 85, 104, 106, 111, 123, 135, 135, 138, 143, 155, 168, 172, 179, 182, 190, 199, 208, 216, 230, 238, 249, 253, 254, 262, 278, 281, 287, 293, 305, 306, 330, 334, 340, 352, 373, 388, 394, 394, 411, 414, 441, 449, 454, 456, 457, 472, 480, 485, 494, 498, 503, 510, 510, 515, 542, 566, 574, 578, 597, 621, 648, 651, 665, 665, 701, 714, 750, 752, 768, 776]}, "(0, 0, ζ)": {"ζ = 0": [0, 0, 0, 76, 93, 99, 107, 115, 130, 130, 139, 146, 163, 167, 173, 176, 180, 190, 196, 202, 213, 223, 241, 250, 262, 274, 276, 288, 296, 297, 301, 312, 313, 330, 337, 338, 344, 356, 359, 381, 387, 394, 399, 404, 407, 460, 481, 484, 488, 495, 506, 511, 513, 517, 530, 554, 556, 561, 564, 577, 596, 601, 642, 659, 669, 727, 735, 740, 757, 771, 779, 784], "ζ = 1/4*": [24, 29, 54, 66, 81, 107, 111, 120, 128, 132, 138, 145, 158, 164, 170, 176, 180, 184, 194, 200, 214, 222, 247, 249, 259, 273, 282, 291, 293, 301, 302, 313, 316, 328, 335, 338, 347, 354, 360, 376, 386, 389, 398, 403, 417, 453, 473, 481, 489, 500, 505, 507, 517, 526, 533, 551, 559, 559, 570, 579, 593, 603, 629, 650, 687, 727, 729, 743, 757, 771, 780, 784], "ζ = 1/2": [46, 48, 55, 60, 100, 105, 114, 119, 119, 129, 138, 146, 158, 162, 167, 169, 181, 183, 193, 198, 214, 222, 251, 254, 255, 271, 286, 288, 297, 300, 309, 313, 319, 325, 332, 339, 351, 352, 360, 371, 381, 390, 397, 402, 434, 435, 472, 479, 489, 499, 506, 506, 520, 528, 539, 549, 559, 561, 572, 590, 593, 599, 613, 647, 700, 720, 728, 745, 756, 770, 780, 784]}}, "density_of_states": {"bin_width_cm-1": 50, "percent_of_modes": [0, 5, 11, 8, 7, 8, 8, 8, 6, 7, 8, 7, 3, 3, 3, 5, 0]}, "mean_frequency_cm-1": 376, "mean_frequency_by_element_cm-1": {"Hf": 168, "Ti": 302, "O": 463}, "debye_temperature_of_the_mean_frequency_K": 720, "widest_gap_cm-1": 0, "zero_point_energy_meV_per_atom": 69.8, "vibrational_free_energy_meV_per_atom": {"50 K": 70, "100 K": 68, "200 K": 60, "298 K": 45, "600 K": -37, "1000 K": -201}, "vibrational_entropy_J_per_K_mol_atoms": {"50 K": 1.0, "100 K": 4.2, "200 K": 11.5, "298 K": 18.2, "600 K": 33.0, "1000 K": 45.1}, "isochoric_heat_capacity_J_per_K_mol_atoms": {"50 K": 2.5, "100 K": 7.1, "200 K": 14.5, "298 K": 18.6, "600 K": 23.0, "1000 K": 24.2}, "isochoric_specific_heat_at_298_K_J_per_g_K": 0.314, "mean_on_site_force_constant_N_per_m": {"Hf": 387, "Ti": 310, "O": 230}, "rms_displacement_along_one_axis_at_298_K_Å": {"Hf": 0.054, "Ti": 0.065, "O": 0.073}, "rms_displacement_along_one_axis_at_0_K_Å": {"Hf": 0.027, "Ti": 0.039, "O": 0.053}, "rms_displacement_by_axis_at_298_K_Å": {"Hf": {"a": 0.056, "b": 0.053, "c": 0.053}, "Ti": {"a": 0.063, "b": 0.066, "c": 0.064}, "O": {"a": 0.072, "b": 0.074, "c": 0.075}}}, "ground_state": {"method": "r²SCAN", "program": "dft", "energy_above_hull_meV_per_atom": 27, "magnetic_order": "none"}, "notes_on_the_results": {"notes": ["The zone's boundary is listed only where a wave doubles the cell. The softest mode there has 78% of its kinetic energy on Hf and 16% on O, and moves the atoms mostly along b.", "The spectrum has no gap wider than 6 cm⁻¹."]}, "run_times": {"this_property": ["r²SCAN single point, 478 runs: from 10 s (24 atoms, 64 k-points) to 5.1 min (96 atoms, 16 k-points) on 16 vCPUs, summing to 6.7 h.", "r²SCAN DFPT permittivity and Born charges with their ground state (24 atoms, 40 k-points, further k-points of its own for the field's response): 98 s on 4 vCPUs (Intel Xeon 6975P-C).", "phonopy, phonon spectrum and thermal properties from given force constants (24 atoms): 18 s on 4 vCPUs (AMD EPYC).", "phonopy, phonon density of states from given force constants (24 atoms): 8 s on 4 vCPUs (AMD EPYC).", "phonopy, phonon dispersion from given force constants (24 atoms): 3 s on 4 vCPUs (AMD EPYC).", "Together these used 108 vCPU-hours."]}}